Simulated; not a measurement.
{"formula": "SiTe", "space_group": "Cm", "property": "orbital make-up of the electronic states", "method": {"name": "r²SCAN+rVV10, with Löwdin's projections of the states", "program": "our DFT code", "known_error": "In our tests on 61 crystals, our DFT code and VASP agreed within 0.05 eV on a centre and 1 point on a share nine times in ten, but another choice of orbitals often changes a share by 10 to 60% of itself, and typically moves a centre by 0.1 eV, or by 0.3 for an early metal's d and 0.7 for a metal's p."}, "notes": ["Our DFT code projects the states on free atoms' orbitals, made orthogonal by Löwdin's method, and our own script averages over energy, so counts and shares are approximate.", "A shell's centre is the mean energy of the middle 80% of its filled states, over all its element's atoms, and its marks are the means around their 10% and 90% points. Its count includes its share of the bonds, so a formally empty shell has one too.", "Energies are from the valence-band top, and states are counted down to −17 eV. A shell may have gaps between its marks, so its centre is a mean and needn't be a level. Weight in a distant band can pull a mark far out, and the centre too.", "The shares of the highest filled and the lowest empty state are means over any states that are degenerate with them. Those within 0.3 eV can differ, since a flatter band nearby can outweigh that state.", "These states are calculated without spin–orbit coupling, which would split Te 5p.", "The remaining notes are on the crystal's structure and ground state.", "Without spin–orbit coupling, a narrow gap in r²SCAN+rVV10 of a compound of Sb, Te, Hg or Tl can be too wide as well as too narrow."], "caution": "Some of these results are doubtful; see the notes after them.", "values": {"filled_shells": {"Si 3p": {"electrons_per_atom": 2.6, "centre_eV": null, "lower_mark_eV": null, "upper_mark_eV": -2.2}, "Te 5s": {"electrons_per_atom": 1.8, "centre_eV": -11.21, "lower_mark_eV": -13.2, "upper_mark_eV": -6.0}, "Te 5p": {"electrons_per_atom": 4.2, "centre_eV": -2.86, "lower_mark_eV": -6.1, "upper_mark_eV": -0.9}}, "shares_within_0.3_eV_of_the_valence_band_top_percent": {"Te 5p": 63, "Si 3p": 23, "the rest": 14}, "shares_within_0.3_eV_of_the_conduction_band_bottom_percent": {"Si 3p": 35, "Te 5p": 23, "Te 5s": 2, "the rest": 39}, "shares_of_the_highest_filled_state_percent": {"Te 5p": 66, "Si 3p": 20, "the rest": 14}, "shares_of_the_lowest_empty_state_percent": {"Si 3p": 29, "Te 5p": 18, "the rest": 53}}, "structure": {"cell": {"a": 4.872, "b": 13.994, "c": 4.088, "beta": 118.09}, "sites": [["Si", "2a", 0, 0, 0], ["Si", "2a", 0.2804, 0, 0.6528], ["Te", "4b", 0.1362, 0.3577, 0.7643]], "relaxed_in": "r²SCAN+rVV10", "starting_structure": "a calculated one from the Alexandria database"}, "ground_state": {"method": "r²SCAN+rVV10", "program": "our DFT code", "energy_above_hull_meV_per_atom": 113, "magnetic_order": "none"}, "notes_on_the_results": {"notes": ["Part of Si 3p lies far down, among the s bands, which pull its lower mark down to −11.1 eV, and can pull its centre too, which comes out at −4.93 eV, so neither is given as a value.", "The rest of the states lies in shells that aren't named, such as most elements' outer s, or in no orbital, as between the atoms. At the lowest empty state it is so large that the named shells are a poor description.", "The remaining notes are on the crystal's structure and ground state.", "Another structure of this formula, one from Alexandria in space group Cmc2_1, lies 55 meV per atom below the crystal."]}, "run_times": {"this_property": ["Our DFT code, r²SCAN+rVV10 single point with density of states (4 atoms, 8×8×8 k-mesh, 15×15×15 k-mesh for the density of states): 32 s on 16 vCPUs (AMD EPYC)."]}}